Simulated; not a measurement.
{"formula": "C7H3ClN4", "space_group": "P2_1/c", "property": "effective masses", "method": {"name": "r²SCAN+rVV10 without spin–orbit coupling or phonons, as the bare bands' conductivity masses, averaged over each edge's carriers at 300 K", "program": "The DFT code and BoltzTraP2 26.3.1", "known_error": "We have no test on crystals of molecules or on bands as narrow as its electrons', whose masses depend strongly on the functional, and whose real carriers often hop as small polarons."}, "notes": ["A carrier's mass is the harmonic mean over directions.", "The distance to the next band is the least at one k-point, among the states within 0.1 eV of the edge.", "Coordinates of k are in the reciprocal axes of the conventional cell.", "The remaining notes are on the crystal's structure and ground state.", "In a crystal of molecules, the gap in r²SCAN+rVV10 was typically 35 to 45% narrower than by G₀W₀ in our tests."], "structure": {"cell": {"a": 5.707, "b": 7.856, "c": 16.675, "beta": 106.06}, "sites": [["C", "4e", 0.0489, 0.224, 0.4868], ["C", "4e", 0.0576, 0.7242, 0.3761], ["C", "4e", 0.087, 0.2078, 0.5741], ["C", "4e", 0.1264, 0.6748, 0.5689], ["C", "4e", 0.1912, 0.169, 0.745], ["C", "4e", 0.2078, 0.1405, 0.4491], ["C", "4e", 0.337, 0.0949, 0.7022], ["H", "4e", 0.2312, 0.1572, 0.8118], ["H", "4e", 0.3991, 0.0577, 0.5903], ["H", "4e", 0.4983, 0.0212, 0.7309], ["N", "4e", 0.0081, 0.742, 0.2958], ["N", "4e", 0.2561, 0.5958, 0.6218], ["N", "4e", 0.2804, 0.1154, 0.6189], ["N", "4e", 0.3375, 0.0687, 0.418], ["Cl", "4e", 0.3201, 0.614, 0.4242]], "relaxed_in": "r²SCAN+rVV10", "starting_structure": "a measured one from the Crystallography Open Database"}, "values": {"electron_mass_mₑ": 3.6, "electron_masses_by_direction_mₑ": {"at 10° from the normal to the ab plane": 2.3, "along b": 2.8, "at 10° from a": 23}, "electron_density_of_states_mass_mₑ": 5.5, "effective_density_of_conduction_states_at_300_K_per_cm3": 3.2e+20, "conduction_bottom_at": "near k = (0.32, 0, 0.24)", "distance_to_the_next_conduction_band_eV": 0.0, "hole_mass_mₑ": 3.0, "hole_masses_by_direction_mₑ": {"at 18° from [101]": 1.5, "along b": 3.7, "at 22° from a": 13}, "hole_density_of_states_mass_mₑ": 3.4, "effective_density_of_valence_states_at_300_K_per_cm3": 1.5e+20, "valence_top_at": "zone-boundary point k = (0.5, 0, 0)", "distance_to_the_next_valence_band_eV": 0.0}, "ground_state": {"method": "r²SCAN+rVV10", "program": "dft", "energy_above_hull_meV_per_atom": 394, "magnetic_order": "none"}, "notes_on_the_results": {"notes": ["The conduction band comes within 0.02 eV of its bottom at the zone-boundary point k = (0.5, 0, 0) too.", "The remaining notes are on the crystal's structure and ground state.", "Its volume ends 5% smaller than in the measured structure from which it began. The calculation leaves out thermal and zero-point expansion."]}, "run_times": {"this_property": ["r²SCAN+rVV10 single point with band energies, 7 runs (60 atoms, 12 k-points): from 9 s (bands at 1 k-point) to 2.0 min (bands at 320 k-points) on 16 vCPUs (Intel Xeon), summing to 5.7 min.", "BoltzTraP2, band interpolation and Boltzmann transport (60 atoms, 8 bands, 445 irreducible k-points): 10 s on 4 vCPUs (AMD EPYC).", "Together these used 92 vCPU-minutes."]}}